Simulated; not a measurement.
{"formula": "CmRuCu", "space_group": "Imma", "property": "relaxed structure and formation energy", "method": {"name": "r²SCAN", "program": "dft", "known_error": "On compounds of Pa to Cm in our tests, with or without rVV10, it missed over 50 measured formation enthalpies by 0.07 to 0.08 eV per atom and 147 volumes by 2.2% on average."}, "notes": ["DFT took every step of the relaxation. No distortion of lower symmetry was looked for, except any that an order of spins or orbitals brings, so the crystal may be unstable against one.", "The values with spin–orbit coupling rest on a further run, with no atom moved and the spins started along c. All the others leave it out. With Pa to Cm we haven't tested the coupling's effect on the formation energy against measurement, and it can differ much between functionals and between programs.", "The hull is built from a list of measured and predicted phases of these elements, in the same method. Most of those were relaxed by a learned potential and then loosely by DFT, which in a few left the potential's cell as it was.", "In our tests the cohesive energies of 22 transition metals missed by 0.4 eV per atom on average, and a compound carries its elements' errors in proportion.", "In our tests the cohesive energies of Th to Cm missed by up to 1 eV per atom.", "The density takes Cm's mass number as 247.", "The states at the Fermi level are averaged over about 0.1 eV.", "Our list of phases has no other structure of this formula, so none was compared.", "Nearly all the compounds of Cm from which the hull is built are copies of like elements' compounds, so a missing competing phase is likelier than usual.", "Curium has no stable isotope, so this crystal is radioactive.", "r²SCAN can choose the wrong magnetic order in a metal."], "values": {"formation_energy_eV_per_atom": -0.224, "energy_above_hull_meV_per_atom": 0, "cohesive_energy_eV_per_atom": 4.88, "band_gap_eV": 0.0, "states_at_fermi_level_per_eV_per_atom": 0.67, "unenhanced_sommerfeld_coefficient_mJ_per_K2_per_mol_of_atoms": 1.58, "density_g_per_cm3": 13.26, "volume_Å3_per_atom": 17.18, "magnetic_order": "antiferromagnetic", "kind_of_order_is_decided_in_this_method": true, "net_moment_μB_per_formula_unit": 0.0, "formation_energy_with_spin_orbit_eV_per_atom": -0.246, "band_gap_with_spin_orbit_eV": 0.0, "states_at_fermi_level_with_spin_orbit_per_eV_per_atom": 0.65, "dimensions_of_bonding": 3, "is_polar": false, "nearest_neighbours_Å": {"Cu–Cu": 2.51, "Ru–Ru": 2.63, "Cm–Ru": 3.0}, "neighbours": {"Cm": "6 Ru (4 at 3.00 and 2 at 3.20 Å), 6 Cu (4 at 3.07 and 2 at 3.20 Å) and 4 Cm (2 at 3.16 and 2 at 3.29 Å)", "Ru": "2 Ru at 2.63 Å, 4 Cu at 2.67 Å and 6 Cm (4 at 3.00 and 2 at 3.20 Å) [icosahedron]", "Cu": "2 Cu at 2.51 Å, 4 Ru at 2.67 Å and 6 Cm (4 at 3.07 and 2 at 3.20 Å) [icosahedron]"}, "lowest_mixture_of_other_formulas": [{"formula": "CmRu2", "space_group": "Fd-3m", "share_of_atoms": 0.385, "formation_energy_eV_per_atom": -0.21, "structure_is_by_analogy": true}, {"formula": "CmCu5", "space_group": "P6/mmm", "share_of_atoms": 0.308, "formation_energy_eV_per_atom": -0.14, "structure_is_by_analogy": true}, {"formula": "Cm2RuCu", "space_group": "P2_1/m", "share_of_atoms": 0.308, "formation_energy_eV_per_atom": -0.239, "structure_is_by_analogy": true}], "energy_above_that_mixture_meV_per_atom": -27}, "structure": {"cell": {"a": 5.256, "b": 5.016, "c": 7.819}, "sites": [["Cm", "4e", 0, 0.25, 0.623], ["Ru", "4c", 0.25, 0.25, 0.25], ["Cu", "4a", 0, 0, 0]], "relaxed_in": "r²SCAN", "before_relaxation": {"source": "a guess, made by putting other elements into another crystal's structure, with its cell estimated from like compounds, by learned potentials and a fit to DFT's volumes", "space_group": "Imma", "cell": {"a": 5.17, "b": 5.192, "c": 7.803}, "sites": [["Cm", "4e", 0, 0.25, 0.6214], ["Ru", "4c", 0.25, 0.25, 0.25], ["Cu", "4a", 0, 0, 0]]}}, "notes_on_the_results": {"notes": ["The formation energy is relative to antiferromagnetic distorted double hcp Cm, hcp Ru and fcc Cu.", "The relaxed crystal is itself among the listed phases, one built by analogy with a form of NdRuCu."]}, "run_times": {"relaxation_and_ground_state": ["r²SCAN single point, 11 runs (spin-polarised): from 23 s (6 atoms, 96 k-points) to 86 s (6 atoms, 800 k-points) on 4 vCPUs (Intel Xeon), summing to 9.3 min.", "r²SCAN single point, 8 runs (spin-polarised): from 12 s (12 atoms, 192 k-points, light settings) to 1.7 min (24 atoms, 108 k-points, light settings) on 16 vCPUs, summing to 5.7 min.", "r²SCAN relaxation, 4 runs (spin-polarised): from 88 s (6 atoms, 7×7×7 k-mesh, 11 steps) to 2.5 min (12 atoms, 200 k-points, 9 steps) on 16 vCPUs (Intel Xeon), summing to 7.3 min.", "r²SCAN single point with band energies (12 atoms, 400 k-points, bands at 205 k-points, spin-polarised): 77 s on 16 vCPUs (Intel Xeon).", "r²SCAN single point with density of states (12 atoms, 96 k-points, 768-point k-mesh for the density of states, spin-polarised): 49 s on 16 vCPUs (Intel Xeon).", "r²SCAN+SOC single point with density of states (12 atoms, 96 k-points, 768-point k-mesh for the density of states): 14 min on 16 vCPUs (Intel Xeon).", "Together these used 8.3 vCPU-hours."]}}